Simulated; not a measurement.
{"formula": "Sr2ZnBiSb", "space_group": "Cmc2_1", "property": "electric field gradients and quadrupole couplings", "method": {"name": "r²SCAN+rVV10", "program": "dft", "known_error": "In our tests on 74 crystals, 83 quadrupole couplings of various elements lay typically 10% from the measured ones, and within 25% four times in five, though small ones can be far off."}, "notes": ["The gradients are for atoms at rest. Vzz is the tensor's principal value of largest size. A coupling is the size of eQVzz/h, for the isotope's tabulated quadrupole moment Q (Stone, IAEA, INDC(NDS)-0833, 2021, and for Bi arXiv:2503.19488). A site's number counts its element's sites in the structure's order. The gradients are calculated with harder PAW data than usual, which can change the gradients at elements other than Bi by about a tenth.", "Spin–orbit coupling is left out, which can move the gradients at and beside Bi and Sb. In our tests it moved some heavy elements' by next to nothing, and Bi's in Bi₂Se₃ by over half.", "The remaining notes are on the crystal's structure and ground state.", "The ground state's two gaps alone don't show whether spin–orbit coupling has inverted the bands.", "Without spin–orbit coupling, the gap in r²SCAN+rVV10 of a compound of Pb, Bi or Po can be far wider than the real one, as it is in PbTe and Bi₂Te₃.", "With spin–orbit coupling a gap in r²SCAN+rVV10 is usually too narrow, unless the bands are inverted, so it needn't be nearer the real one than the gap without."], "structure": {"cell": {"a": 4.679, "b": 17.46, "c": 7.987}, "sites": [["Sr", "4a", 0, 0.0253, 0], ["Sr", "4a", 0, 0.2111, 0.3285], ["Zn", "4a", 0, 0.4117, 0.1529], ["Bi", "4a", 0, 0.4302, 0.7851], ["Sb", "4a", 0, 0.1632, 0.7295]], "relaxed_in": "r²SCAN+rVV10", "starting_structure": "a calculated one from the Open Quantum Materials Database"}, "values": {"sites": {"Sr1": {"Vzz_1e21_V_per_m2": 1.72, "asymmetry": 0.54, "isotope": "87Sr", "quadrupole_coupling_size_MHz": 12.6, "highest_NQR_line_MHz": 2.06}, "Sr2": {"Vzz_1e21_V_per_m2": 3.62, "asymmetry": 0.33, "isotope": "87Sr", "quadrupole_coupling_size_MHz": 26.7, "highest_NQR_line_MHz": 4.41}, "Zn": {"Vzz_1e21_V_per_m2": -2.31, "asymmetry": 0.77, "isotope": "67Zn", "quadrupole_coupling_size_MHz": 6.82, "highest_NQR_line_MHz": 1.87}, "Bi": {"Vzz_1e21_V_per_m2": -48.1, "asymmetry": 0.72, "Vzz_axis": "along a", "isotope": "209Bi", "quadrupole_coupling_size_MHz": 491, "highest_NQR_line_MHz": 78.2}, "Sb": {"Vzz_1e21_V_per_m2": -17.8, "asymmetry": 0.77, "isotope": "121Sb", "quadrupole_coupling_size_MHz": 234, "highest_NQR_line_MHz": 64.2}}}, "ground_state": {"method": "r²SCAN+rVV10", "program": "dft", "energy_above_hull_meV_per_atom": 24, "magnetic_order": "none"}, "notes_on_the_results": {"notes": ["By Löwdin's projections, Bi's p orbital along the axis of Vzz holds 1.41 electrons, and the two across it 1.32 each on average. These counts move charge from anions to cations, so they compare only between sites with like neighbours, and to about 0.03 electron. In our tests an imbalance of under 0.2 electron followed the gradient poorly."]}, "run_times": {"this_property": ["r²SCAN+rVV10 single point with electric field gradients (10 atoms, 144 k-points, 800 eV cutoff): 97 s on 4 vCPUs (AMD EPYC).", "r²SCAN+rVV10 single point (10 atoms, 144 k-points): 48 s on 4 vCPUs (AMD EPYC).", "Together these used 9.7 vCPU-minutes."]}}